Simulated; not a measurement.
{"formula": "Ba2Ag4Ga3Ge", "space_group": "P-4m2", "property": "orbital make-up of the electronic states", "method": {"name": "r²SCAN, with Löwdin's projections of the states", "program": "our DFT code", "known_error": "In our tests on 61 crystals, our DFT code and VASP agreed within 0.05 eV on a centre and 1 point on a share nine times in ten, but another choice of orbitals often changes a share by 10 to 60% of itself, and typically moves a centre by 0.1 eV, or by 0.3 for an early metal's d and 0.7 for a metal's p."}, "notes": ["Our DFT code projects the states on free atoms' orbitals, made orthogonal by Löwdin's method, and our own script averages over energy, so counts and shares are approximate.", "A shell's centre is the mean energy of the middle 80% of its filled states, over all its element's atoms, and its marks are the means around their 10% and 90% points. Its count includes its share of the bonds, so a formally empty shell has one too.", "Energies are from the Fermi level, and states are counted down to −12 eV, or −17 for Ba 5p, Ga 4s, Ga 4p, Ge 4s and Ge 4p. A shell may have gaps between its marks, so its centre is a mean and needn't be a level. Weight in a distant band can pull a mark far out, and the centre too.", "Densities of states are of both spins, and are converged to about 5%, except beside narrow peaks and in dips. Those at the Fermi level are averaged over about 0.1 eV, so beside a steep edge they take in its tail.", "The rest of the states lies in shells that aren't named, such as most elements' outer s, or in no orbital, as between the atoms. Most metals' empty p shells aren't projected on, so their neighbours' counts and shares take in part of that weight.", "The empty d shell of Ba is projected on for the shares, and not for the counts.", "The d shell of Ba is wide enough to take in part of the neighbours' states, so its weight at the Fermi level can be too high.", "These states are calculated without spin–orbit coupling, which would split Ba 5p."], "structure": {"cell": {"a": 4.722, "c": 10.532}, "sites": [["Ba", "2g", 0, 0.5, 0.2565], ["Ag", "1a", 0, 0, 0], ["Ag", "1b", 0.5, 0.5, 0], ["Ag", "2g", 0, 0.5, 0.6283], ["Ga", "1c", 0.5, 0.5, 0.5], ["Ga", "2g", 0, 0.5, 0.8847], ["Ge", "1d", 0, 0, 0.5]], "relaxed_in": "r²SCAN", "starting_structure": "a calculated one from the Alexandria database"}, "values": {"filled_shells": {"Ba 5p": {"electrons_per_atom": 6.0, "centre_eV": -13.6, "lower_mark_eV": -13.7, "upper_mark_eV": -12.9}, "Ag 4d": {"electrons_per_atom": 9.8, "centre_eV": -5.13, "lower_mark_eV": -5.8, "upper_mark_eV": -4.4}, "Ga 4s": {"electrons_per_atom": 1.6, "centre_eV": -6.06, "lower_mark_eV": -7.8, "upper_mark_eV": -1.8}, "Ga 4p": {"electrons_per_atom": 2.5, "centre_eV": -2.22, "lower_mark_eV": -6.4, "upper_mark_eV": -0.2}, "Ge 4s": {"electrons_per_atom": 1.7, "centre_eV": -8.07, "lower_mark_eV": -9.3, "upper_mark_eV": -3.0}, "Ge 4p": {"electrons_per_atom": 3.2, "centre_eV": -2.26, "lower_mark_eV": -5.9, "upper_mark_eV": -0.4}}, "states_at_the_fermi_level_per_eV_per_atom": 0.59, "mean_states_per_eV_per_atom_in_ranges_from_the_fermi_level": {"−1.5 to 0 eV": 0.47, "−0.3 to 0 eV": 0.48, "0 to 0.3 eV": 0.5, "0 to 1.5 eV": 0.42}, "shares_at_the_fermi_level_percent": {"Ga 4p": 49, "Ba 5d": 24, "Ge 4p": 10, "Ag 4d": 6, "Ga 4s": 3, "Ge 4s": 1, "the rest": 7}, "states_at_the_fermi_level_per_eV_per_atom_of_its_element": {"Ba 5d": 0.71, "Ag 4d": 0.084, "Ga 4s": 0.061, "Ga 4p": 0.96, "Ge 4s": 0.037, "Ge 4p": 0.58}}, "ground_state": {"method": "r²SCAN", "program": "our DFT code", "energy_above_hull_meV_per_atom": 91, "magnetic_order": "none"}, "notes_on_the_results": {"notes": ["Within 1.5 eV of the Fermi level the density of states, per eV and atom and averaged over about 0.1 eV, is highest (0.59) at −0.05 eV. It stays above half of that from −1.83 to +1.28 eV, which reaches beyond those 1.5 eV. Within 1.5 eV of the Fermi level it is lowest (0.28) at +1.45 eV."]}, "run_times": {"this_property": ["Our DFT code, r²SCAN single point with density of states, 2 runs (10 atoms, 256 k-points, 1,372-point k-mesh for the density of states): 40 to 41 s each on 16 vCPUs (AMD EPYC).", "Of these, the runs added for the analysis of the shells (methods run: r²SCAN) used 11 vCPU-minutes.", "Of these, the runs added for the analysis of the Fermi level (methods run: r²SCAN) used 11 vCPU-minutes.", "A calculation may also rest on runs that weren't added for it."]}}